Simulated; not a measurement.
{"formula": "Co4InAs3", "space_group": "Imm2", "property": "plasma frequency and Fermi velocity", "method": {"name": "r²SCAN", "program": "The DFT code and BoltzTraP2 26.3.1", "known_error": "In our tests on 28 metals, its plasma frequencies missed the measured ones by 13% in the median and were mostly too high, most of all in the magnets Fe and FeSn, at 1.7 and 2.6 times the measured."}, "notes": ["BoltzTraP2 interpolated the bands from 165 irreducible k-points. The sums over the Fermi surface are at 300 K, without spin–orbit coupling. The plasma frequency is Drude's, unscreened. All electrons are taken to have one mean free path λ, which isn't calculated. Correlations that make electrons heavier are left out.", "These are the figures of the magnetic order that is given, and can change much with that order.", "The remaining notes are on the crystal's structure and ground state.", "r²SCAN puts the magnetic metals Cr, Fe and Co too low in energy beside many of their compounds, so one that has been made can seem unstable, most of all where that element is among its competing phases.", "r²SCAN can give a metal moments that are too large, or that the real one lacks, and can choose the wrong order."], "structure": {"cell": {"a": 3.466, "b": 10.774, "c": 6.009}, "sites": [["Co", "4d", 0, 0.1282, 0], ["Co", "4d", 0, 0.3565, 0.1047], ["In", "2a", 0, 0, 0.387], ["As", "2b", 0, 0.5, 0.3787], ["As", "4d", 0, 0.2823, 0.727]], "relaxed_in": "r²SCAN", "starting_structure": "a calculated one, made by putting other elements into a structure from the Materials Project or the Crystallography Open Database and relaxing it with the learned potential PET-OMat"}, "values": {"plasma_frequency_eV": 2.38, "rms_fermi_velocity_1e5_m_per_s": 2.97, "resistivity_times_mean_free_path_1e-16_ohm_m2": 27.4, "lowest_plasma_frequency_eV": 1.67, "highest_plasma_frequency_eV": 3.22, "resistivity_times_mean_free_path_along_best_axis_1e-16_ohm_m2": 13.9, "resistivity_times_mean_free_path_along_worst_axis_1e-16_ohm_m2": 56.9}, "ground_state": {"method": "r²SCAN", "program": "dft", "energy_above_hull_meV_per_atom": 74, "magnetic_order": "antiferromagnetic"}, "notes_on_the_results": {"notes": ["The plasma frequency is 3.22 eV along a, 1.97 along c and 1.67 along b, with a root mean square of 2.38. On their own k-mesh, these sums have 0.35 states per eV and atom at the Fermi level.", "The resistivity times λ is 13.9 × 10⁻¹⁶ Ω m² along a, 50.7 along c and 56.9 along b, with a harmonic mean of 27.4."]}, "run_times": {"this_property": ["r²SCAN single point with band energies, 3 runs (16 atoms, 384 k-points, spin-polarised): from 91 s (bands at 165 k-points) to 3.2 min (bands at 320 k-points) on 16 vCPUs (Intel Xeon), summing to 6.5 min.", "BoltzTraP2, band interpolation and Boltzmann transport, 2 runs (16 atoms, 18 bands): 6 s (78 irreducible k-points) and 6 s (165 irreducible k-points) on 4 vCPUs (AMD EPYC).", "Together these used 1.8 vCPU-hours."]}}